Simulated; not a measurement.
{"material": "amorphous Al₅₄La₄₆ oxide", "family": "amorphous high-κ oxides", "design": {"base": "Al", "second": "La", "second_percent": 46, "third": null, "third_percent": 0, "fourth": null, "fourth_percent": 0, "nitrogen": 0}, "nominal_atomic_percent": {"Al": 21.6, "La": 18.4, "O": 60.0}, "method": "The learned potential PET-MAD-S 1.6 cooled 6 melts of about 100 atoms (starting temperature 3500 to 4000 K) at 76 to 88 K/ps, with its pressure corrected to DFT's, to 45% of their starting temperature, and then to 300 K in a few ps. r²SCAN+rVV10 then relaxed each glass's atoms and volume at 0 K. Springs kept the hot anions from pairing. So fast a quench leaves more disorder than a real glass has, and the composition may really crystallise or unmix. VASP then calculated the cells in r²SCAN+rVV10 at one k-point, without spin. A cell counts as relaxed if no force is over 0.15 eV/Å. A learned potential proposes how the ions follow a strain or a field, and directions in which it slides are pinned. That can leave one cell's modulus a fifth too high. The moduli are Voigt's averages, an upper bound. Neighbours are counted within 1.32 times the cation's usual distance to its three nearest anions, and their means are over the cations. The mean bond length averages each kind of bond's median. The formation energy is from the elements' crystals and molecules, whose runs had their own cutoff and k-meshes, with no correction. The electrons' responses are plain r²SCAN's. The spectrum is of independent electrons on a finer mesh, with the empty bands raised by HSE06's shift. Tauc's line is fitted where α is 30,000 to 200,000 per cm, and no gap is given where it ends well below the cells' lowest transitions. The index is at 633 nm, from ε∞ in a finite field, with that spectrum's dispersion.", "check_against_measurements": {"summary": "Against measurements on dense films and bulk glasses of oxides and oxynitrides, this method's mean error, and its root-mean-square error in a change, were: density 1% low and 5% (45 cases); Young's modulus 18% low and 21% (29 cases); index 1% high and 3% (34 cases); dielectric constant κ 3% low and 37% (76 cases); Tauc gap 13% low and 23% (31 cases, and 1 with no value). Over amorphous materials of all sorts, they were 1% high and 2% for 50 bond lengths, and 1% high and 13% for 53 coordination numbers. No formation energy or thermal conductivity was compared.", "properties": {"density": {"bar": "met", "least_change_taken_as_resolved": "12%"}, "Young's modulus": {"bar": "missed, with an error in a change of 21% (23% among films), against a bar of 11% and 64% for predicting no change", "least_change_taken_as_resolved": "26%"}, "refractive index": {"bar": "missed, with an error in a change of 4.1% among films, against a bar of 3.5% and 19% for predicting no change", "least_change_taken_as_resolved": "7%"}, "dielectric constant κ": {"bar": "missed, with an error in a change of 37% (45% among films), against a bar of 15% and 90% for predicting no change", "least_change_taken_as_resolved": "57%"}, "Tauc gap": {"bar": "missed, with an error in a change of 23%, against a bar of 9% and 39% for predicting no change", "least_change_taken_as_resolved": "26%"}, "mean bond length": {"bar": "missed, with an error in a change of 2.7% among films, against a bar of 2% and 22% for predicting no change", "least_change_taken_as_resolved": "4%"}, "mean coordination number": {"bar": "missed, with an error in a change of 13% (15% among films), against a bar of 10% and 69% for predicting no change", "least_change_taken_as_resolved": "17%"}}}, "known_limit": "In the comparison with measurements, five of nine films with much La or Zr had a calculated κ of 1.6 to 1.8 times the measured one, though two of LaLuO₃ had a third too little. So a rise in κ that comes from adding either may not be real.", "density_g_per_cm3": {"mean": 4.829, "standard_error": 0.018, "cells": 6}, "youngs_modulus_gpa": {"mean": 98.293, "standard_error": 1.713, "cells": 6}, "refractive_index": {"mean": 1.873, "standard_error": 0.004, "cells": 4}, "static_dielectric_constant": {"mean": 16.118, "standard_error": 0.271, "cells": 4}, "tauc_gap_ev": {"mean": 5.672, "standard_error": 0.052, "cells": 4}, "mean_coordination": {"mean": 5.471, "standard_error": 0.045, "cells": 6}, "mean_bond_length_angstrom": {"mean": 2.193, "standard_error": 0.008, "cells": 6}, "formation_energy_ev_per_atom": {"mean": -3.486, "standard_error": 0.006, "cells": 6}, "reuss_lower_bound_on_youngs_modulus_gpa": 91.194, "neighbours": {"Al": {"O": {"number": 4.254, "median_distance_angstrom": 1.773}}, "La": {"O": {"number": 6.909, "median_distance_angstrom": 2.499}}, "O": {"Al": {"number": 1.536, "median_distance_angstrom": 1.773}, "La": {"number": 2.111, "median_distance_angstrom": 2.499}}}, "spectrum": {"note": "Near and below the gap it includes the defect states that so fast a quench leaves.", "photon_energy_ev": [4.7, 5.2, 5.7, 6.2, 6.7, 7.2, 7.7, 8.2, 8.7], "epsilon_2": [0.0, 0.001, 0.063, 0.29, 0.985, 2.139, 2.847, 3.164, 3.434]}, "notes_on_the_results": {"remarks": ["HSE06's highest filled and lowest empty levels at Γ, which may be a defect's, lie 5.08, 5.13, 5.17, 5.19 eV apart in the cells. It puts the six levels on each side of the gap 1.24 eV further apart, on average, than r²SCAN does.", "Tauc's line is fitted to the cells' mean r²SCAN spectrum of independent electrons, raised by that much, where α is 30,000 to 200,000 cm⁻¹. α first reaches 10,000 cm⁻¹ at 5.75 eV and 100,000 cm⁻¹ at 6.60 eV.", "The cells' own indices are 1.870, 1.874, 1.884, 1.865, and those cells' mean density is 4.850 g/cm³."]}, "run_times": ["melt and quench on the learned potential PET-MAD-S 1.6 (with VASP's single points, to correct its pressure), 6 runs (100 atoms): 3,778 to 7,904 s each on 4 vCPUs (AMD EPYC, Intel Xeon).", "r²SCAN+rVV10 relaxation in VASP, 6 runs (100 atoms): 300 to 2,485 s each on 16 vCPUs (AMD EPYC, Intel Xeon).", "r²SCAN response to a field in VASP, 4 runs (100 atoms): 2,413 to 3,812 s each on 16 vCPUs (AMD EPYC).", "r²SCAN+rVV10 force constants in VASP, 4 runs (100 atoms): 743 to 1,813 s each on 16 vCPUs (AMD EPYC, Intel Xeon).", "r²SCAN+rVV10 elastic constants in VASP, 6 runs (100 atoms): 1,169 to 2,961 s each on 16 vCPUs (AMD EPYC, Intel Xeon).", "HSE06 levels in VASP, 4 runs (100 atoms): 340 to 462 s each on 16 vCPUs (AMD EPYC, Intel Xeon).", "r²SCAN optical spectrum in VASP, 4 runs (100 atoms): 1,142 to 1,576 s each on 16 vCPUs (AMD EPYC, Intel Xeon).", "r²SCAN response to a field in VASP (again, by damped steps, as the Born charges had missed their sum rule) (100 atoms): 3,593 s on 16 vCPUs (AMD EPYC)."]}